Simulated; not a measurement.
{"formula": "FeGeO3", "space_group": "C2/c", "property": "band gap and magnetic moments under pressure", "method": {"name": "r²SCAN+U (U = 2.5 eV on Fe), from cells of slightly less and more volume with the shape and atoms relaxed, at 0 K", "program": "dft", "known_error": "In our tests of r²SCAN on nine mostly stiff crystals without moments, the gap's dE/d ln V was on average 1.0 eV from the measured one and its dE/dP 7 meV per GPa, though a soft crystal's error per GPa can be many times that, and those tests say nothing of a magnet's slopes."}, "notes": ["The remaining notes are on the crystal's structure and ground state.", "In our tests on oxides, the gap in r²SCAN with a U missed measured ones by 0.5 eV on average, and was about as often too wide as too narrow.", "r²SCAN+U can choose the wrong magnetic order, or give one to a crystal that really has none."], "caution": "Some of these results are doubtful; see the notes after them.", "values": {"gap_slope_with_pressure_meV_per_GPa": null, "gap_slope_with_log_volume_eV": null, "least_direct_gap_slope_with_log_volume_eV": null, "log_moment_slope_with_log_volume": 0.02, "hydrostatic_bulk_modulus_GPa": 119}, "measured": ["Measured on FeGeO3 (phase not stated): bulk modulus 90 GPa."], "structure": {"cell": {"a": 9.823, "b": 9.163, "c": 5.211, "beta": 101.79}, "sites": [["Fe", "4e", 0, 0.0914, 0.25], ["Fe", "4e", 0, 0.7294, 0.25], ["Ge", "8f", 0.1994, 0.4078, 0.2834], ["O", "8f", 0.1159, 0.2596, 0.1186], ["O", "8f", 0.1195, 0.09, 0.6415], ["O", "8f", 0.1413, 0.4346, 0.5851]], "relaxed_in": "r²SCAN+U (U = 2.5 eV on Fe)", "starting_structure": "a measured one from the Crystallography Open Database"}, "ground_state": {"method": "r²SCAN+U", "program": "dft", "energy_above_hull_meV_per_atom": 8, "band_gap_eV": 1.22, "magnetic_order": "antiferromagnetic"}, "notes_on_the_results": {"notes": ["With 2% less and more volume (steps of 0.02 in ln V), and the shape and atoms relaxed, in the same magnetic order, the pressure changes by +2.57 and −2.20 GPa, which is a bulk modulus of 119 GPa. Each 1% of volume changes a by 0.35%, b by 0.42% and c by 0.33%, and the angles too.", "The r²SCAN+U gap changes by −19 meV when squeezed and by +28 meV when stretched. Those make no single slope. The squeezed side alone gives a dE/d ln V of 0.93 eV and the stretched side 1.40, and neither counts as a result.", "The least direct gap changes by −18 meV when squeezed and by +28 meV when stretched. Those make no single slope. The squeezed side alone gives a dE/d ln V of 0.90 eV and the stretched side 1.39, and neither counts as a result.", "The integral of the spin density's size, which is 0.80 μB per atom, changes by −0.04% when squeezed and by +0.04% when stretched, so d ln m/d ln V is 0.02."]}, "run_times": {"this_property": ["r²SCAN+U relaxation in a fixed cell, 7 runs (40 atoms, 84 k-points, spin-polarised): from 45 s (2 steps) to 1.8 min (5 steps) on 16 vCPUs (AMD EPYC), summing to 10 min.", "r²SCAN+U single point with band energies, 3 runs (40 atoms, 84 k-points, bands at 57 k-points, spin-polarised): 48 to 64 s each on 16 vCPUs (AMD EPYC), summing to 2.9 min.", "Together these used 3.5 vCPU-hours."]}}